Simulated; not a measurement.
{"series": "A free film of monoclinic (P2₁/c) ZrO2 with (110) faces, 8 layers of cations thick, at its crystal's own lattice, with n × (NH3 taken up) on each face of the cell", "what_changes": "the number n", "about": "These values are gathered from the members' own records, and the series may have further members that aren't given here. A pair of members is compared in the methods that have both. The methods disagree on it if two put it in opposite orders, each by more than any stated margin, and it's otherwise too close to tell if one is within that margin. Signs are counted likewise. A percentage is null where the mean size is within the margin. Agreement between methods doesn't show that they're right.", "quantities": [{"quantity": "the mean surface energy of its two faces, against free NH3 at 0 K, in J/m²", "methods_and_checks": ["Single points, in VASP unless another code is named, on r²SCAN+rVV10 structures that the learned potential PET-MAD searched, at 0 K with static nuclei. One-shot HSE06 is HSE06's energy and levels on r²SCAN+rVV10's orbitals, without self-consistency. r²SCAN+rVV10's adsorption energies of water, with no vibrations, against 10 heats measured on oxides' powders: 39% off on average (our mark is 25%), and 10 are too large in size; the changes between them are 59% off (mark 50%), and 26 of 33 go the right way. This missed our marks. r²SCAN+rVV10's adsorption energies of water and ammonia, with no vibrations, against 6 from thermal desorption off single faces of TiO2 and MgO: 24% off on average (our mark is 25%), and 5 are too large in size; the changes between them are 40% off (mark 50%), and 6 of 6 go the right way. This met our marks. r²SCAN+rVV10's surface energies with water, against 7 measured on powders: 62% off on average (our mark is 25%), and 0 are too large in size; the changes between them are 92% off (mark 50%), and 13 of 17 go the right way. This missed our marks. A search with twice the effort, from another seed, found a lower form, by over 0.02 J/m², in 3 of 34 films with an ending or moved ions that keep their phase. The largest gain was 0.09 J/m², or 8% of their mean surface energy. The records give the forms so found, but a film with no such start may have missed as much."], "members": [{"member": "n = 1", "r²SCAN+rVV10": 1.085, "r²SCAN": 0.929, "PBEsol": 0.796, "LDA": 0.84, "one-shot HSE06": 0.862}, {"member": "n = 3", "note": "Some of its molecules are on no cation, and its levels depend on how those are turned, so they aren't compared.", "r²SCAN+rVV10": 0.338, "r²SCAN": 0.308, "PBEsol": 0.212, "LDA": 0.024, "one-shot HSE06": 0.341}], "agreement": {"margin": 0.02, "all methods": {"on_each_member's_sign": {"agree": 2, "disagree": 0}, "on_each_pair's_order": {"agree": 1, "disagree": 0}}, "r²SCAN against r²SCAN+rVV10": {"on_each_member's_sign": {"agree": 2, "disagree": 0}, "on_each_pair's_order": {"agree": 1, "disagree": 0}, "mean_difference": -0.093, "mean_absolute_difference_as_percent_of_the_mean_size": 13.1, "mean_absolute_difference_in_changes_between_members_as_percent_of_their_mean_size": 16.9}, "PBEsol against r²SCAN+rVV10": {"on_each_member's_sign": {"agree": 2, "disagree": 0}, "on_each_pair's_order": {"agree": 1, "disagree": 0}, "mean_difference": -0.207, "mean_absolute_difference_as_percent_of_the_mean_size": 29.2, "mean_absolute_difference_in_changes_between_members_as_percent_of_their_mean_size": 21.8}, "LDA against r²SCAN+rVV10": {"on_each_member's_sign": {"agree": 2, "disagree": 0}, "on_each_pair's_order": {"agree": 1, "disagree": 0}, "mean_difference": -0.279, "mean_absolute_difference_as_percent_of_the_mean_size": 39.3, "mean_absolute_difference_in_changes_between_members_as_percent_of_their_mean_size": 9.2}, "one-shot HSE06 against r²SCAN+rVV10": {"on_each_member's_sign": {"agree": 2, "disagree": 0}, "on_each_pair's_order": {"agree": 1, "disagree": 0}, "mean_difference": -0.11, "mean_absolute_difference_as_percent_of_the_mean_size": 15.9, "mean_absolute_difference_in_changes_between_members_as_percent_of_their_mean_size": 30.3}}}, {"quantity": "the film's energy over the compound's usual crystal, against free NH3 at 0 K, in meV per cation", "methods_and_checks": ["Single points, in VASP unless another code is named, on r²SCAN+rVV10 structures that the learned potential PET-MAD searched, at 0 K with static nuclei. One-shot HSE06 is HSE06's energy and levels on r²SCAN+rVV10's orbitals, without self-consistency. r²SCAN+rVV10's adsorption energies of water, with no vibrations, against 10 heats measured on oxides' powders: 39% off on average (our mark is 25%), and 10 are too large in size; the changes between them are 59% off (mark 50%), and 26 of 33 go the right way. This missed our marks. r²SCAN+rVV10's adsorption energies of water and ammonia, with no vibrations, against 6 from thermal desorption off single faces of TiO2 and MgO: 24% off on average (our mark is 25%), and 5 are too large in size; the changes between them are 40% off (mark 50%), and 6 of 6 go the right way. This met our marks. r²SCAN+rVV10's surface energies with water, against 7 measured on powders: 62% off on average (our mark is 25%), and 0 are too large in size; the changes between them are 92% off (mark 50%), and 13 of 17 go the right way. This missed our marks. A search with twice the effort, from another seed, found a lower form, by over 0.02 J/m², in 3 of 34 films with an ending or moved ions that keep their phase. The largest gain was 0.09 J/m², or 8% of their mean surface energy. The records give the forms so found, but a film with no such start may have missed as much."], "members": [{"member": "n = 1", "r²SCAN+rVV10": 326.1, "r²SCAN": 279.3, "PBEsol": 239.3, "LDA": 252.4, "one-shot HSE06": 259.1}, {"member": "n = 3", "note": "Some of its molecules are on no cation, and its levels depend on how those are turned, so they aren't compared.", "r²SCAN+rVV10": 101.5, "r²SCAN": 92.8, "PBEsol": 63.9, "LDA": 7.3, "one-shot HSE06": 102.6}], "agreement": {"margin": 3.0, "all methods": {"on_each_member's_sign": {"agree": 2, "disagree": 0}, "on_each_pair's_order": {"agree": 1, "disagree": 0}}, "r²SCAN against r²SCAN+rVV10": {"on_each_member's_sign": {"agree": 2, "disagree": 0}, "on_each_pair's_order": {"agree": 1, "disagree": 0}, "mean_difference": -27.8, "mean_absolute_difference_as_percent_of_the_mean_size": 13.0, "mean_absolute_difference_in_changes_between_members_as_percent_of_their_mean_size": 17.0}, "PBEsol against r²SCAN+rVV10": {"on_each_member's_sign": {"agree": 2, "disagree": 0}, "on_each_pair's_order": {"agree": 1, "disagree": 0}, "mean_difference": -62.2, "mean_absolute_difference_as_percent_of_the_mean_size": 29.1, "mean_absolute_difference_in_changes_between_members_as_percent_of_their_mean_size": 21.9}, "LDA against r²SCAN+rVV10": {"on_each_member's_sign": {"agree": 2, "disagree": 0}, "on_each_pair's_order": {"agree": 1, "disagree": 0}, "mean_difference": -84.0, "mean_absolute_difference_as_percent_of_the_mean_size": 39.3, "mean_absolute_difference_in_changes_between_members_as_percent_of_their_mean_size": 9.1}, "one-shot HSE06 against r²SCAN+rVV10": {"on_each_member's_sign": {"agree": 2, "disagree": 0}, "on_each_pair's_order": {"agree": 1, "disagree": 0}, "mean_difference": -33.0, "mean_absolute_difference_as_percent_of_the_mean_size": 15.9, "mean_absolute_difference_in_changes_between_members_as_percent_of_their_mean_size": 30.3}}}, {"quantity": "the energy of the change from the bare film, against free NH3 at 0 K, in eV for each (NH3 taken up)", "methods_and_checks": ["Single points, in VASP unless another code is named, on r²SCAN+rVV10 structures that the learned potential PET-MAD searched, at 0 K with static nuclei. One-shot HSE06 is HSE06's energy and levels on r²SCAN+rVV10's orbitals, without self-consistency. r²SCAN+rVV10's adsorption energies of water, with no vibrations, against 10 heats measured on oxides' powders: 39% off on average (our mark is 25%), and 10 are too large in size; the changes between them are 59% off (mark 50%), and 26 of 33 go the right way. This missed our marks. r²SCAN+rVV10's adsorption energies of water and ammonia, with no vibrations, against 6 from thermal desorption off single faces of TiO2 and MgO: 24% off on average (our mark is 25%), and 5 are too large in size; the changes between them are 40% off (mark 50%), and 6 of 6 go the right way. This met our marks. r²SCAN+rVV10's surface energies with water, against 7 measured on powders: 62% off on average (our mark is 25%), and 0 are too large in size; the changes between them are 92% off (mark 50%), and 13 of 17 go the right way. This missed our marks. A search with twice the effort, from another seed, found a lower form, by over 0.02 J/m², in 3 of 34 films with an ending or moved ions that keep their phase. The largest gain was 0.09 J/m², or 8% of their mean surface energy. The records give the forms so found, but a film with no such start may have missed as much."], "members": [{"member": "n = 1", "r²SCAN+rVV10": -1.508, "r²SCAN": -1.354, "PBEsol": -1.387, "LDA": -1.741, "one-shot HSE06": -1.228}, {"member": "n = 3", "note": "Some of its molecules are on no cation, and its levels depend on how those are turned, so they aren't compared.", "r²SCAN+rVV10": -1.102, "r²SCAN": -0.949, "PBEsol": -0.93, "LDA": -1.234, "one-shot HSE06": -0.827}], "agreement": {"margin": 0.03, "all methods": {"on_each_member's_sign": {"agree": 2, "disagree": 0}, "on_each_pair's_order": {"agree": 1, "disagree": 0}}, "r²SCAN against r²SCAN+rVV10": {"on_each_member's_sign": {"agree": 2, "disagree": 0}, "on_each_pair's_order": {"agree": 1, "disagree": 0}, "mean_difference": 0.154, "mean_absolute_difference_as_percent_of_the_mean_size": 11.8, "mean_absolute_difference_in_changes_between_members_as_percent_of_their_mean_size": 0.2}, "PBEsol against r²SCAN+rVV10": {"on_each_member's_sign": {"agree": 2, "disagree": 0}, "on_each_pair's_order": {"agree": 1, "disagree": 0}, "mean_difference": 0.147, "mean_absolute_difference_as_percent_of_the_mean_size": 11.2, "mean_absolute_difference_in_changes_between_members_as_percent_of_their_mean_size": 12.6}, "LDA against r²SCAN+rVV10": {"on_each_member's_sign": {"agree": 2, "disagree": 0}, "on_each_pair's_order": {"agree": 1, "disagree": 0}, "mean_difference": -0.182, "mean_absolute_difference_as_percent_of_the_mean_size": 14.0, "mean_absolute_difference_in_changes_between_members_as_percent_of_their_mean_size": 24.9}, "one-shot HSE06 against r²SCAN+rVV10": {"on_each_member's_sign": {"agree": 2, "disagree": 0}, "on_each_pair's_order": {"agree": 1, "disagree": 0}, "mean_difference": 0.278, "mean_absolute_difference_as_percent_of_the_mean_size": 21.3, "mean_absolute_difference_in_changes_between_members_as_percent_of_their_mean_size": 1.2}}}, {"quantity": "the mean surface stress, in N/m", "methods_and_checks": ["Single points, in VASP unless another code is named, on r²SCAN+rVV10 structures that the learned potential PET-MAD searched, at 0 K with static nuclei. One-shot HSE06 is HSE06's energy and levels on r²SCAN+rVV10's orbitals, without self-consistency. It hasn't been checked against measurements. A search with twice the effort, from another seed, found a lower form, by over 0.02 J/m², in 3 of 34 films with an ending or moved ions that keep their phase. The largest gain was 0.09 J/m², or 8% of their mean surface energy. The records give the forms so found, but a film with no such start may have missed as much."], "members": [{"member": "n = 1", "r²SCAN+rVV10": -0.88}, {"member": "n = 3", "note": "Some of its molecules are on no cation, and its levels depend on how those are turned, so they aren't compared.", "r²SCAN+rVV10": 0.04}]}]}